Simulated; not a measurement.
{"formula": "Sr2InAlS5", "space_group": "Cmc2_1", "property": "surface energy and band edges", "of": {"face": "(0 2 1)", "terminations": ["S, with S at 0.81 Å and 2 Sr at 1.06 Å beneath it as cut", "2 S, with Sr at 0.85 Å beneath it as cut"]}, "method": {"name": "r²SCAN on a slab", "program": "dft"}, "notes": ["The cut breaks 15.4 Sr–S (2.97 to 3.51 Å) bonds per nm², for the two new faces together.", "The slab's two sides differ, so its energy and stress are their means, and any pair of numbers is in the order of the terminations.", "The slab is bare and stoichiometric. A learned potential (PET-OMat) chose its cut.", "The remaining notes are on the crystal's structure and ground state.", "The gap in r²SCAN is typically 20 to 30% too narrow, by our tests."], "caution": "Some of these results are doubtful; see the notes after them.", "values": {"mean_surface_energy_J_per_m2": null, "ionisation_energy_eV": null, "electron_affinity_eV": null}, "structure": {"cell": {"a": 3.877, "b": 17.774, "c": 12.196}, "sites": [["Sr", "4a", 0, 0.1128, 0], ["Sr", "4a", 0, 0.1242, 0.3657], ["In", "4a", 0, 0.2164, 0.6502], ["Al", "4a", 0, 0.4386, 0.2406], ["S", "4a", 0, 0.0476, 0.6396], ["S", "4a", 0, 0.2865, 0.0078], ["S", "4a", 0, 0.3161, 0.2968], ["S", "4a", 0, 0.3557, 0.6791], ["S", "4a", 0, 0.4984, 0.3992]], "relaxed_in": "r²SCAN", "starting_structure": "a calculated one from the Alexandria database", "slab": {"atoms": 54, "thickness_A": 21.5, "surface_cell": {"a": 3.88, "b": 15.21, "gamma": 82.7}}}, "ground_state": {"method": "r²SCAN", "program": "dft", "energy_above_hull_meV_per_atom": 23, "magnetic_order": "none"}, "notes_on_the_results": {"notes": ["As cut, the slab has an electric field inside, from a polar cut or from charge that passes between its sides, and it wasn't relaxed. Another termination of this face needn't have one. Such a field tilts a slab's levels, and makes its energy depend on its thickness. So its figures are unreliable, and none is given as a value."], "on_the_method": {"known_error": "None applies, since it gives no value."}}, "run_times": {"this_property": ["The learned potential PET-OMat, first guess at the structure, which DFT may not use (18 atoms): 9 s on 4 vCPUs (Intel Xeon).", "The learned potential PET-OMat, screening and relaxations of candidate slabs, 4 runs (at most 128 atoms): from 35 s (1 face) to 7.7 min (15 faces) on 16 vCPUs (AMD EPYC), summing to 13 min.", "r²SCAN relaxation in a fixed cell, 8 runs (cell with vacuum): from 18 s (36 atoms, 10 k-points, 7 steps) to 3.6 min (162 atoms, 2 k-points, 11 steps) on 16 vCPUs (AMD EPYC), summing to 9.9 min.", "r²SCAN single point, 6 runs: from 23 s (18 atoms, 36 k-points) to 60 s (36 atoms, 12 k-points, cell with vacuum) on 4 vCPUs (AMD EPYC), summing to 3.8 min.", "r²SCAN single point, 19 runs: from 13 s (18 atoms, 52 k-points) to 4.2 min (108 atoms, 28 k-points, cell with vacuum) on 16 vCPUs (AMD EPYC), summing to 26 min.", "r²SCAN single point with band energies, 4 runs (cell with vacuum): from 63 s (54 atoms, 12 k-points, bands at 21 k-points) to 5.6 min (162 atoms, 4 k-points, bands at 12 k-points) on 16 vCPUs (AMD EPYC), summing to 13 min.", "r²SCAN single point with band energies, 2 runs (18 atoms, bands at 1 k-point): 14 s (20 k-points) and 16 s (24 k-points) on 4 vCPUs (AMD EPYC).", "HSE06 single point, 4 runs: from 18 s (18 atoms, 24 k-points) to 90 s (108 atoms, 1 k-point, cell with vacuum) on 16 vCPUs (AMD EPYC), summing to 3.7 min.", "Together these used 18 vCPU-hours.", "These runs were for 7 cuts of its faces together."]}}